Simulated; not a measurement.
{"formula": "Ca2AlO3F", "space_group": "P4/nmm", "property": "orbital make-up of the electronic states", "method": {"name": "r²SCAN, with Löwdin's projections of the states", "program": "our DFT code", "known_error": "In our tests on 61 crystals, our DFT code and VASP agreed within 0.05 eV on a centre and 1 point on a share nine times in ten, but another choice of orbitals often changes a share by 10 to 60% of itself, and typically moves a centre by 0.1 eV, or by 0.3 for an early metal's d and 0.7 for a metal's p."}, "notes": ["Our DFT code projects the states on free atoms' orbitals, made orthogonal by Löwdin's method, and our own script averages over energy, so counts and shares are approximate.", "A shell's centre is the mean energy of the middle 80% of its filled states, over all its element's atoms, and its marks are the means around their 10% and 90% points. Its count includes its share of the bonds, so a formally empty shell has one too.", "What a shell has below the lowest energy that is counted, as in the 2s bands of N, O and F, is left out, so its count can be short.", "Energies are from the valence-band top, and states are counted down to −12 eV. A shell may have gaps between its marks, so its centre is a mean and needn't be a level. Weight in a distant band can pull a mark far out, and the centre too.", "The shares of the highest filled and the lowest empty state are means over any states that are degenerate with them. Those within 0.3 eV can differ, since a flatter band nearby can outweigh that state.", "The rest of the states lies in shells that aren't named, such as most elements' outer s, or in no orbital, as between the atoms. At the lowest empty state it is so large that the named shells are a poor description. Most metals' empty p shells aren't projected on, so their neighbours' counts and shares take in part of that weight.", "The empty d shell of Ca is projected on for the shares, and not for the counts.", "The d shell of Ca is wide enough to take in part of the neighbours' states, so its weight in the filled states can be too high.", "The remaining notes are on the crystal's structure and ground state.", "The gap in r²SCAN is typically 20 to 30% too narrow, by our tests."], "structure": {"origin_choice": 2, "cell": {"a": 3.636, "c": 12.302}, "sites": [["Ca", "2c", 0.25, 0.25, 0.1013], ["Ca", "2c", 0.25, 0.25, 0.3763], ["Al", "2c", 0.25, 0.25, 0.7698], ["O", "2c", 0.25, 0.25, 0.9168], ["O", "4f", 0.75, 0.25, 0.2563], ["F", "2c", 0.25, 0.25, 0.5645]], "relaxed_in": "r²SCAN", "starting_structure": "a calculated one from the Open Quantum Materials Database"}, "values": {"filled_shells": {"Al 3p": {"electrons_per_atom": 0.7, "centre_eV": -4.31, "lower_mark_eV": -5.9, "upper_mark_eV": -2.7}, "O 2p": {"electrons_per_atom": 5.3, "centre_eV": -2.59, "lower_mark_eV": -5.0, "upper_mark_eV": -1.1}, "F 2p": {"electrons_per_atom": 5.8, "centre_eV": -4.85, "lower_mark_eV": -5.6, "upper_mark_eV": -4.0}}, "shares_within_0.3_eV_of_the_valence_band_top_percent": {"O 2p": 95, "Ca 3d": 4, "the rest": 1}, "shares_within_0.3_eV_of_the_conduction_band_bottom_percent": {"Ca 3d": 59, "O 2p": 3, "the rest": 38}, "shares_of_the_highest_filled_state_percent": {"O 2p": 96, "Ca 3d": 4}, "shares_of_the_lowest_empty_state_percent": {"Ca 3d": 12, "O 2p": 2, "the rest": 85}}, "ground_state": {"method": "r²SCAN", "program": "our DFT code", "energy_above_hull_meV_per_atom": 23, "magnetic_order": "none"}, "run_times": {"this_property": ["Our DFT code, r²SCAN single point with density of states, 2 runs (14 atoms, 147 k-points, 1,125-point k-mesh for the density of states): 9 to 10 s each on 16 vCPUs (AMD EPYC).", "Of these, the runs added for the analysis of the shells (methods run: r²SCAN) used 2.7 vCPU-minutes.", "Of these, the runs added for the analysis of the band edges (methods run: r²SCAN) used 2.4 vCPU-minutes.", "A calculation may also rest on runs that weren't added for it."]}}